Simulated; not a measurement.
{"formula": "LiBeN", "space_group": "P2_1/c", "property": "point defect", "of": {"defect": "Co on Li's site"}, "method": {"name": "r²SCAN supercell at one k-point, searched from several starting structures in PBEsol, corrected for its size, and set against HSE06's band edges", "program": "VASP 6.6.1, with our DFT code for the band edges and the permittivity, and pydefect 0.10.1 for the correction", "known_error": "Twenty-nine levels of Ti to Cu, nearly all in tetrahedral semiconductors, were 0.2 eV from measured ones on average, but both in gaps of over 3.5 eV were 0.8 too high; formation energies were 0.5 eV off for Schottky and Frenkel pairs, nearly all in halides, and a like calculation of neutral oxygen vacancies was 0.8 eV off."}, "notes": ["Charges from +4 to −2 were calculated, in a supercell of 96 atoms whose images lie 9.8 Å apart. There, at one mean-value k-point, away from Γ, VASP relaxed 38 defect structures with PBEsol, and then, with r²SCAN, the best at each charge that the defect held. A relaxation stops, often at its first step in the second functional, once it is predicted to gain under 4 meV more in the first or 8 meV in the second, and that gain is counted. One that runs out of steps may have up to 50 meV left. The size correction (after Kumagai and Oba) uses a static permittivity of 7.2 to 10.4 by axis.", "Aligned by the mean electrostatic potential, HSE06's valence-band top lies 0.66 eV below r²SCAN's, and its conduction-band bottom 0.01 eV below r²SCAN's, whose gap is 3.25 eV with the supercell's settings. Unless it is said below, a deep level stays put while those edges move, so its depth changes by that edge's shift.", "Where Co has a partly filled d or f shell, its levels are less sure, since r²SCAN misplaces such a shell.", "The remaining notes are on the crystal's structure and ground state.", "The gap in r²SCAN is typically 20 to 30% too narrow, by our tests."], "caution": "Some of these results are doubtful; see the notes after them.", "values": {"host_band_gap_eV": 3.9, "stable_charges": [2, 1, 0, -1], "transition_levels": [{"charges": "+2/+1", "above_valence_band_eV": 0.48, "below_conduction_band_eV": 3.42}, {"charges": "+1/0", "above_valence_band_eV": 2.09, "below_conduction_band_eV": 1.81}, {"charges": "0/-1", "above_valence_band_eV": 3.69, "below_conduction_band_eV": 0.21}], "formation_energy_with_fermi_level_at_valence_band_top_eV": {"+3": 0.02, "+2": -0.68, "+1": -0.2, "0": 1.89, "-1": 5.58, "-2": 10.04}, "formation_energy_with_fermi_level_in_mid_gap_eV": 1.74, "growth_for_these_energies": {"favours_the_defect": "most", "chemical_potentials_from_elements_at_0_K_eV": {"Co": 0.0, "Li": -0.62}, "in_equilibrium_with": ["elemental Co", "N₂ gas at 1000 K and 1 bar", "solid Be₃N₂ from the Materials Project"]}, "unpaired_electrons": {"+2": 4, "+1": 3, "0": 2, "-1": 1}, "capture_of_a_carrier": {"charge_before": 0, "captures": "hole", "zero_phonon_line_eV": 2.09, "relaxation_energy_eV": 0.82, "mean_phonon_energy_meV": 68, "huang_rhys_factor": 12.1, "classical_barrier_to_nonradiative_capture_eV": 0.49, "emission_peak_if_radiative_eV": 1.27, "emission_width_at_300_K_eV": 0.6}}, "structure": {"cell": {"a": 4.518, "b": 4.722, "c": 5.777, "beta": 125.09}, "sites": [["Li", "4e", 0.1763, 0.042, 0.4119], ["Be", "4e", 0.4189, 0.6073, 0.6071], ["N", "4e", 0.3482, 0.6958, 0.3001]], "relaxed_in": "r²SCAN", "starting_structure": "a measured one from the Crystallography Open Database"}, "ground_state": {"method": "r²SCAN", "program": "our DFT code", "energy_above_hull_meV_per_atom": 0, "magnetic_order": "none"}, "notes_on_the_results": {"notes": ["At a charge of +2, with four unpaired electrons and 74% of the atoms' spin on one Co, it has 4 N at 1.88 to 2.13 Å, 3 Be at 2.33 to 2.57 Å and 2 Li at 2.51 to 2.61 Å, where Li had 4 N at 2.07 to 2.21 Å, 3 Be at 2.29 to 2.52 Å and 2 Li at 2.37 to 2.52 Å. At a charge of +1, with three unpaired electrons and 85% of the atoms' spin on one Co, it has 4 N at 1.99 to 2.21 Å, 3 Be at 2.33 to 2.53 Å and 2 Li at 2.44 to 2.59 Å, where Li had 4 N at 2.07 to 2.21 Å, 3 Be at 2.29 to 2.52 Å and 2 Li at 2.37 to 2.52 Å. At a charge of 0, with two unpaired electrons and 93% of the atoms' spin on one Co, it has 4 N at 1.93 to 2.31 Å, 3 Be at 2.34 to 2.53 Å and 1 Li at 2.35 Å, where Li had 4 N at 2.07 to 2.21 Å, 3 Be at 2.29 to 2.52 Å and 2 Li at 2.37 to 2.52 Å (of which 1 Li is now 2.73 Å away), and lies 0.3 Å off the site. At a charge of −1, with one unpaired electron and 86% of the atoms' spin on one Co, it has 2 N at 1.96 to 1.99 Å, 4 Be at 2.17 to 2.66 Å and 1 Li at 2.41 Å, where Li had 4 N at 2.07 to 2.21 Å, 3 Be at 2.29 to 2.52 Å and 2 Li at 2.37 to 2.52 Å (of which 1 Li is now 2.75 Å away, 1 Be is now 2.72 Å away and 2 N are now 2.54 to 2.71 Å away), and lies 0.5 Å off the site.", "At a charge of 0 the defect can capture a hole from the valence-band top, which frees 2.09 eV. The atoms then move, by 2.0 amu^½ Å in mass-weighted distance, and give 0.82 eV to phonons, so the emission peaks at 1.27 eV. Of that relaxation, 0.26 eV is the correction for the cell's size, mostly for the ions' polarisation beyond it. The motion and its forces are only those within the cell. By the forces that set off that motion, the phonons' mean energy is 68 meV, and so the Huang–Rhys factor is 12. That makes the band 0.55 eV wide at half its height in the cold, and 0.60 eV at 300 K. The two states' parabolas cross 0.49 eV up, which is the classical barrier to capture without light. Any error in HSE06's gap passes into these energies. Stiff modes rule the phonons' mean energy, so the Huang–Rhys factor is a lower bound. This isn't the light of a transition within Co's own d or f shells, which wasn't calculated. In our tests in GaN, this method's emission peaks were 0.15 to 0.9 eV too low.", "With the Fermi level at the valence-band top, the formation energy is 0.95 eV at a charge of +4. By these runs that charge is never stable, and in a larger cell the defect may not keep it.", "N₂ is taken as no richer than at 1000 K and 1 bar, and all else is at 0 K. With the Fermi level less than 0.34 eV above the valence-band top its energy is below zero, so it would form until it had pushed the Fermi level back.", "At a charge of +3, where it isn't stable, the last carriers may be the band's own, which only so small a cell holds near the defect. The size correction reaches 2.4 eV, so the energy at a charge of +3 is less sure. The level (+2/+1) lies inside r²SCAN's own valence band, and would leave the gap if it moved with that edge to HSE06's. Only the nearest neighbours are listed, so longer bonds may be left out. HSE06 often makes so wide a gap too narrow, by a few tenths of an eV or, in the widest, by over 2 eV, so levels may lie further from one edge or both than is given, and one just inside the true gap may be missed. The edges' error also passes into the formation energies of charged states, and of those with a shallow or localised carrier.", "The remaining notes are on the crystal's structure and ground state.", "Only estimates put some other structures of this formula higher, so one may still be lower. They rest partly on a stored DFT result in our DFT code's r²SCAN+rVV10, shifted by a fit to the scale of our DFT code's r²SCAN, and partly on structures that a learned potential relaxed, and DFT didn't."]}, "run_times": {"this_property": ["Our DFT code, r²SCAN single point (12 atoms, 90 k-points): 7 s on 4 vCPUs (AMD EPYC).", "Our DFT code, HSE06 single point with band energies (12 atoms, 48 k-points, bands at 1 k-point): 16 s on 16 vCPUs (AMD EPYC).", "Our DFT code, r²SCAN single point with band energies (12 atoms, 180 k-points, bands at 4 k-points): 7 s on 4 vCPUs (AMD EPYC).", "Our DFT code, r²SCAN DFPT Γ-point phonons, permittivity and Born charges with their ground state (12 atoms, 90 k-points, further k-points of its own for the field's response): 19 s on 16 vCPUs (AMD EPYC).", "pydefect, finite-size charge corrections, 41 runs: 1 to 4 s each on 4 vCPUs, summing to 94 s.", "Its runs, timed or not, include those on the perfect crystal, and any on an element, but not those behind its hull of competing phases."]}}